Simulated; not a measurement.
{"formula": "PtF4", "space_group": "Fdd2", "property": "large polarons", "method": {"name": "r²SCAN, by Fröhlich's model and Feynman's solution of it, from the band masses, the Born charges and the vibrations at Γ", "program": "dft", "known_error": "In our tests on six simple semiconductors and halides, the electrons' coupling lay within 20% of the value that follows from measurements in five (listed by Devreese, arXiv:cond-mat/0004497) and was half of it in CuCl (whose measured phonon we took from memory), and holes, edges of d or f bands and compounds of Pb, Bi or Po weren't tested."}, "notes": ["Spin–orbit coupling is left out. Where an edge is made of the levels of Pt, other than s levels, it can change that carrier's mass severalfold, and the other values change with the mass.", "Masses are in electron masses, at the polar phonons' energy from each band edge, and α is the Fröhlich coupling. The model leaves out short-range forces, which can trap a carrier whatever its α.", "Here k is in the reciprocal vectors of the cell that is given.", "The remaining notes are on the crystal's structure and ground state.", "In our tests on compounds of Rh, Ir, Pd, Pt or Au with oxygen or a halogen, the gap in r²SCAN was typically 30 to 50% narrower than HSE06's, which may itself be too wide.", "With spin–orbit coupling a gap in r²SCAN is usually too narrow, so it needn't be nearer the real one than the gap without."], "structure": {"cell": {"a": 9.288, "b": 9.568, "c": 5.732}, "sites": [["Pt", "8a", 0, 0, 0], ["F", "16b", 0.1181, 0.0857, 0.7766], ["F", "16b", 0.12, 0.0878, 0.2602]], "relaxed_in": "r²SCAN", "starting_structure": "a measured one from the Crystallography Open Database"}, "values": {"electron_frohlich_coupling": 1.86, "electron_polaron_binding_meV": 115, "electron_polaron_mass_m_e": 9.0, "hole_frohlich_coupling": 2.95, "hole_polaron_binding_meV": null, "hole_polaron_mass_m_e": null, "mean_longitudinal_polar_phonon_meV": 60}, "ground_state": {"method": "r²SCAN", "program": "dft", "energy_above_hull_meV_per_atom": 0, "magnetic_order": "none"}, "notes_on_the_results": {"notes": ["ε∞ is 3.62 and ε₀ is 4.45, and 1/ε∞ − 1/ε₀, as a mean over directions, is 0.0511. The longitudinal polar modes that screen most lie between 22 and 85 meV. One mean stands for them only roughly.", "Electrons, at a point near k = (0.19, 0.41, 0): the conductivity mass is 6.2, and α uses ⟨√m⟩² = 5.5. Summed over the polar modes, α is 1.86, and with a mean phonon of 60 meV the length √(ħ/2mω) is 3.4 Å. The polaron is bound by 115 meV, and its mass is 9.0. So heavy a carrier, with so short a length, may really be a small polaron, which this model doesn't describe. Another valley at a point near k = (0, 0, 0.69), 0.10 eV further from the gap, is left out.", "Holes, at Γ: the conductivity mass is 20, and α uses ⟨√m⟩² = 14. Summed over the polar modes, α is 2.95, and with a mean phonon of 60 meV the length √(ħ/2mω) is 2.1 Å. The polaron is bound by 185 meV, and its mass is 38. The polaron's binding and mass count as no value, and α is rough, since the length is too short for a model that treats the crystal as a continuum. Many carriers would lie further from the edge than the band was followed, so the conductivity mass and the polaron's mass are rough.", "Each band within 0.12 eV of an edge is calculated out to 0.4 Å⁻¹ from it, and interpolated smoothly between the calculated directions. The conductivity mass is from the carriers' mean squared speed in those bands, by Boltzmann's weights. Their kT is set to two fifths of the phonons' energy, so that a parabolic band's current would be carried at that energy.", "For the coupling and the range of masses, a band is taken as a parabola in each direction, which understates α and the polaron's mass where it flattens further out. Where it doesn't reach the phonons' energy, the parabola is fitted where it comes nearest to that, and is rough. In the coupling, a split-off band counts by its Boltzmann factor at 300 K, or is left out if it's over 0.04 eV away and flat in some direction. A polaron's mass is the conductivity mass times the factor that Feynman's whole solution gives for the ellipsoid that best fits its band."]}, "run_times": {"this_property": ["r²SCAN DFPT Γ-point phonons, permittivity and Born charges with their ground state (10 atoms, 5×5×5 k-mesh, 6×6×6 k-mesh for the field's response in a reduced basis): 3.2 min on 16 vCPUs (AMD EPYC).", "r²SCAN single point with band energies (10 atoms, 72 k-points, bands at 197 k-points): 9 s on 16 vCPUs (AMD EPYC).", "r²SCAN single point with band energies, 5 runs (10 atoms, 72 k-points): from 3 s (bands at 1 k-point) to 8 s (bands at 10 k-points) on 4 vCPUs (AMD EPYC), summing to 30 s.", "Together these used 56 vCPU-minutes."]}}